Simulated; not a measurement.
{"formula": "Y2ScHf3N6", "space_group": "C2/m", "property": "electric field gradients and quadrupole couplings", "method": {"name": "r²SCAN", "program": "dft", "known_error": "In our tests on 74 crystals, 83 quadrupole couplings of various elements lay typically 10% from the measured ones, and within 25% four times in five, though small ones can be far off."}, "notes": ["The gradients are for atoms at rest. Vzz is the tensor's principal value of largest size. A coupling is the size of eQVzz/h, for the isotope's tabulated quadrupole moment Q (Stone, IAEA, INDC(NDS)-0833, 2021). A site's number counts its element's sites in the structure's order.", "Spin–orbit coupling is left out, which can move the gradients at and beside Hf. In our tests it moved some heavy elements' by next to nothing, and Bi's in Bi₂Se₃ by over half."], "values": {"sites": {"Y": {"Vzz_1e21_V_per_m2": -2.67, "asymmetry": 0.29}, "Sc": {"Vzz_1e21_V_per_m2": -0.51, "asymmetry": 0.32, "Vzz_axis": "at 36° to its shortest bond (to N)", "isotope": "45Sc", "quadrupole_coupling_size_MHz": 2.7, "highest_NQR_line_MHz": 0.573}, "Hf1": {"Vzz_1e21_V_per_m2": -12.2, "asymmetry": 0.02, "isotope": "177Hf", "quadrupole_coupling_size_MHz": 997, "highest_NQR_line_MHz": 214}, "Hf2": {"Vzz_1e21_V_per_m2": 6.97, "asymmetry": 0.57, "isotope": "177Hf", "quadrupole_coupling_size_MHz": 568, "highest_NQR_line_MHz": 118}, "N1": {"Vzz_1e21_V_per_m2": -0.3, "asymmetry": 0.09, "isotope": "14N", "quadrupole_coupling_size_MHz": 0.148, "highest_NQR_line_MHz": 0.115}, "N2": {"Vzz_1e21_V_per_m2": 1.25, "asymmetry": 0.1, "isotope": "14N", "quadrupole_coupling_size_MHz": 0.618, "highest_NQR_line_MHz": 0.479}, "N3": {"Vzz_1e21_V_per_m2": -1.25, "asymmetry": 0.11, "isotope": "14N", "quadrupole_coupling_size_MHz": 0.618, "highest_NQR_line_MHz": 0.481}}}, "structure": {"cell": {"a": 14.326, "b": 3.263, "c": 6.579, "beta": 103.83}, "sites": [["Y", "4i", 0.3348, 0, 0.6696], ["Sc", "2a", 0, 0, 0], ["Hf", "2c", 0, 0, 0.5], ["Hf", "4i", 0.3356, 0, 0.1656], ["N", "4i", 0.1608, 0, 0.5969], ["N", "4i", 0.1676, 0, 0.0676], ["N", "4i", 0.4948, 0, 0.2519]], "relaxed_in": "r²SCAN", "starting_structure": "a calculated one from the Alexandria database"}, "ground_state": {"method": "r²SCAN", "program": "dft", "energy_above_hull_meV_per_atom": 19, "magnetic_order": "none"}, "notes_on_the_results": {"notes": ["At Y, Hf1, Hf2, N1, N2 and N3, a coarser mesh of k-points may change the gradient by up to a quarter, or by 0.04 × 10²¹ V/m² where it is small."]}, "run_times": {"this_property": ["r²SCAN single point with electric field gradients, 2 runs (12 atoms): 15 s (600 k-points) and 30 s (1,440 k-points) on 16 vCPUs (AMD EPYC)."]}}